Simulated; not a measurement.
{"formula": "Hf", "space_group": "P6_3/mmc", "property": "sound speeds, the Debye temperature, and rough estimates of the thermal conductivity", "method": {"name": "Christoffel's equation for sound, starting from the crystal as relaxed in rVV10", "program": "VASP 6.6.1", "run_in": "rVV10", "by_quantity": ["Debye temperature, longitudinal speed of sound, transverse speed of sound: rVV10, from the elastic constants"], "in_general": "The elastic constants, from strained cells in the ground state's own method, give the speeds and the Debye temperature. Cahill's model gives the conductivity of a glass, and Slack's formula a rough one for the crystal, with no scattering calculated and the anharmonicity guessed from Poisson's ratio. In our test on 51 measured crystals, with r²SCAN's elastic constants, Slack's was typically off by a factor of 2.6, either way. The ground state's own program gives the stresses. Our own scripts fit the elastic constants to them, and apply the published formulas."}, "values": {"longitudinal_sound_speed_of_a_polycrystal_in_km/s": 3.78, "shear_sound_speed_of_a_polycrystal_in_km/s": 2.08, "Debye_mean_of_the_sound_speeds_in_km/s": 2.31, "highest_sound_speed_in_any_direction_in_km/s": 3.93, "lowest_sound_speed_in_any_direction_in_km/s": 2.02, "acoustic_impedance_of_a_polycrystal_in_MRayl": 49.4, "Debye_temperature_from_the_elastic_constants_in_K": 243, "least_lattice_thermal_conductivity_at_300_K_by_Cahill's_model_in_W/(m_K)": 0.53, "lattice_thermal_conductivity_at_300_K_by_Slack's_formula_in_W/(m_K)": null}, "structure": {"cell": {"a": 3.211, "c": 5.08}, "sites": [["Hf", "2c", "1/3", "2/3", 0.25]], "relaxed_in": "rVV10", "starting_structure": "a measured one from the Crystallography Open Database"}, "notes_on_the_results": {"notes": ["Sound, from the elastic constants by VASP's rVV10: in a polycrystal 3.78 km/s lengthwise and 2.08 in shear, from a bulk modulus of 112 GPa, a shear modulus of 56.3 GPa and a density of 13.07 g/cm³. Its acoustic impedance is 49.4 MRayl.", "The three waves' speeds in km/s are 3.77, 2.07 and 2.02 along a; 3.93, 2.02 and 2.02 along c. Over all directions they range from 2.02 to 3.93.", "Debye temperature: 243 K, from a mean speed of 2.31 km/s, which is over the single crystal's directions and weights the slowest waves most.", "Cahill's model gives 0.53 W/(m K) at 300 K for the conductivity that its lattice would have as a glass, which is roughly the least that it could have.", "In rVV10 it is a metal, whose electrons carry and scatter heat, so Slack's estimate is left out."]}, "run_times": {"this_calculation": ["The learned potential PET-OMat, finite-difference Hessian to precondition DFT's relaxation, 4 runs (2 atoms): 1 to 11 s each on 4 vCPUs (AMD EPYC), summing to 24 s.", "VASP, rVV10 relaxation in a fixed cell for the elastic constants, 4 runs (2 atoms, 10,000 k-points): from 59 s (1 step) to 12 min (3 steps) on 16 vCPUs, summing to 20 min.", "Together these used 5.5 vCPU-hours."]}}